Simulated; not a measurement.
{"formula": "PON", "space_group": "Cc", "property": "refractive index and optical absorption", "method": {"name": "r²SCAN by independent particles, moved to HSE06's gap, without excitons, local fields, phonons or spin–orbit coupling", "program": "dft", "known_error": "In our tests on 54 crystals with direct gaps over 1.2 eV, it missed the refractive index measured below the gap by 3% on average, while Abbe numbers were about a quarter too high, and absorption near the edge was often only half the measured."}, "notes": ["The onsets share the error of HSE06's gap. In our tests on 19 crystals other than halides to which it gave over 6 eV, HSE06 missed the measured gap, mostly an edge of absorption, by 0.65 eV on average, and was usually too narrow.", "Coordinates of k are in the reciprocal axes of the conventional cell.", "The remaining notes are on the crystal's structure and ground state.", "The gap in r²SCAN is typically 20 to 30% too narrow, by our tests."], "structure": {"cell": {"a": 13.278, "b": 4.577, "c": 8.501, "beta": 128.21}, "sites": [["P", "4a", 0, 0.0383, 0], ["P", "4a", 0.1534, 0.2452, 0.8915], ["P", "4a", 0.3338, 0.2584, 0.6111], ["O", "4a", 0.2167, 0.4373, 0.4308], ["O", "4a", 0.2819, 0.0626, 0.0658], ["O", "4a", 0.4344, 0.2528, 0.5719], ["N", "4a", 0.0579, 0.2682, 0.9378], ["N", "4a", 0.1079, 0.1516, 0.6826], ["N", "4a", 0.3826, 0.3541, 0.8199]], "relaxed_in": "r²SCAN", "starting_structure": "a calculated one from the Alexandria database"}, "values": {"refractive_index_at_long_wavelengths": 1.79, "electronic_permittivity": 3.21, "refractive_index_at_589_nm": 1.81, "refractive_index_at_589_nm_by_polarisation": {"along b": 1.76, "at 23° from a": 1.8, "at 15° from c": 1.87}, "birefringence_at_long_wavelengths": 0.104, "birefringence_at_589_nm": 0.112, "abbe_number": 57, "onset_of_direct_absorption_at_1_per_μm_eV": 6.65, "onset_above_band_gap_eV": 0.29, "onset_of_direct_absorption_at_10_per_μm_eV": 7.13, "direct_absorption_at_589_nm_per_μm": 0, "efficiency_of_an_ideal_solar_cell_0.5_μm_thick_by_direct_absorption_percent": 0.0}, "ground_state": {"method": "r²SCAN", "program": "dft", "energy_above_hull_meV_per_atom": 55, "magnetic_order": "none"}, "notes_on_the_results": {"notes": ["Every transition is moved up by 0.97 eV, which makes the least direct gap 6.64 eV, as in HSE06. The band gap in HSE06 is 6.36 eV, and without phonons nothing is absorbed between the two.", "The transition across r²SCAN's least direct gap, at a point near k = (1, 0.39, 0), is weak: its Kane energy 2|p|²/m is 0.22 eV, as a mean over polarisations. The first transition at that point whose mean Kane energy is 1 eV or more lies 0.88 eV higher.", "Some polarisation reaches 1 per μm at 6.64 eV, and at 6.76 eV all of them do, a spread of 0.12 eV. The first polarisation lies at 6° from c and the last along b, 90° apart.", "Up to 14 eV, the mean ε₂, smoothed by 0.1 eV, has peaks of 2.6 at 7.8 eV and 3.8 at 9.8 eV.", "The remaining notes are on the crystal's structure and ground state.", "The crystal lies 55 meV per atom above another structure of this formula, one from the Materials Project in space group I2_12_12_1."]}, "run_times": {"this_property": ["HSE06 single point with band energies (18 atoms, 30 k-points, bands at 6 k-points): 16 s on 16 vCPUs (AMD EPYC).", "r²SCAN single point with independent-particle optics (18 atoms, 96 k-points, 48-point k-mesh for the optics, 99 bands, k·p interpolation between the k-points): 47 s on 4 vCPUs (AMD EPYC).", "r²SCAN single point with independent-particle optics (18 atoms, 96 k-points, 1 k-point for the optics, 34 empty bands): 29 s on 4 vCPUs (AMD EPYC).", "Together these used 9.3 vCPU-minutes."]}}